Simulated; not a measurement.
{"formula": "Ni3(PO4)2·8H2O", "space_group": "C2/m", "property": "band gap", "method": {"name": "HSE06, without phonons or spin–orbit coupling", "program": "dft", "known_error": "In our tests on 44 magnetic insulators of 3d metals, HSE06 missed the measured gap, mostly an edge of absorption, by 0.7 eV on average, and was usually too wide."}, "notes": ["Whether the gap is direct is judged in the zone of the magnetic cell, which is twice as large as the crystal's primitive cell and folds its bands.", "Excitations within a partly filled d shell can absorb light far below this gap.", "The remaining notes are on the crystal's structure and ground state.", "r²SCAN+U+rVV10 can choose the wrong magnetic order, or give one to a crystal that really has none."], "structure": {"cell": {"a": 9.88, "b": 12.878, "c": 4.61, "beta": 104.67}, "sites": [["Ni", "2a", 0, 0, 0], ["Ni", "4g", 0, 0.3871, 0], ["H", "8j", 0.0365, 0.2162, 0.2765], ["H", "8j", 0.1248, 0.0824, 0.6389], ["H", "8j", 0.1287, 0.3018, 0.4839], ["H", "8j", 0.1887, 0.1298, 0.9592], ["P", "4i", 0.3141, 0, 0.3841], ["O", "4i", 0.1557, 0, 0.3818], ["O", "4i", 0.3967, 0, 0.7154], ["O", "8j", 0.0985, 0.1166, 0.8102], ["O", "8j", 0.1031, 0.2727, 0.2798], ["O", "8j", 0.1572, 0.3995, 0.7724]], "relaxed_in": "r²SCAN+U+rVV10 (U = 2.4 eV on Ni)", "starting_structure": "a measured one from the Crystallography Open Database"}, "values": {"band_gap_eV": 5.64, "gap_type": "direct", "least_direct_gap_eV": 5.64, "sizes_of_the_largest_moments_within_atomic_spheres_μB": {"Ni": 1.74}}, "ground_state": {"method": "r²SCAN+U+rVV10", "program": "dft", "energy_above_hull_meV_per_atom": 0, "band_gap_eV": 4.34, "magnetic_order": "antiferromagnetic"}, "run_times": {"this_property": ["HSE06 single point with band energies (74 atoms, 12 k-points, bands at 4 k-points, spin-polarised): 72 s on 32 vCPUs (AMD EPYC)."]}}